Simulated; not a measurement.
{"formula": "Tl2Ce2US6", "space_group": "C2/m", "property": "band gap", "method": {"name": "HSE06, without phonons or spin–orbit coupling", "program": "dft", "known_error": "We have no test on such magnets, and in our tests on four magnetic dioxides of actinides HSE06 missed the measured gap by 0.3 eV on average."}, "notes": ["Whether the gap is direct is judged in the zone of the magnetic cell, which is twice as large as the crystal's primitive cell and folds its bands.", "Spin–orbit coupling, which is left out, splits a partly filled f shell, and may change this gap markedly.", "The remaining notes are on the crystal's structure and ground state.", "r²SCAN leaves the 4f electron of trivalent Ce at the Fermi level, which can make an insulator a metal. A partly filled 4f shell has several states in r²SCAN, and a calculation can end in one that is up to 0.1 eV per atom above the lowest.", "A partly filled 5f shell has several states in r²SCAN, and a calculation can end in one that is up to 0.1 eV per atom above the lowest, with another gap and another ranking of the magnetic orders.", "The ground state's moments on uranium are the spins alone, without the orbital moments that spin–orbit coupling brings. The real moments on uranium, and their order, may be quite different, or they may vanish.", "r²SCAN puts the filled 5f levels of uranium too high and the empty ones too low, so the real gap may be much wider than r²SCAN's.", "r²SCAN+rVV10 can choose the wrong magnetic order, or give one to a crystal that really has none."], "caution": "The crystal's structure or ground state is in some doubt; see the notes after the results.", "structure": {"cell": {"a": 7.2, "b": 12.456, "c": 7.719, "beta": 108.42}, "sites": [["Tl", "4g", 0, 0.1696, 0], ["Ce", "4h", 0, 0.3338, 0.5], ["U", "2c", 0, 0, 0.5], ["S", "4i", 0.2467, 0, 0.2979], ["S", "8j", 0.2258, 0.1614, 0.6992]], "relaxed_in": "r²SCAN+rVV10", "starting_structure": "a calculated one from the Alexandria database"}, "values": {"band_gap_eV": 2.52, "gap_type": "direct", "least_direct_gap_eV": 2.52, "band_gap_with_spin_orbit_eV": null}, "ground_state": {"method": "r²SCAN+rVV10", "program": "dft", "energy_above_hull_meV_per_atom": 74, "band_gap_eV": 0.32, "band_gap_with_spin_orbit_eV": 0.3, "magnetic_order": "antiferromagnetic"}, "notes_on_the_results": {"notes": ["HSE06 with spin–orbit coupling isn't set up here for magnets. The change that the coupling makes in r²SCAN+rVV10 would leave a gap of 2.50 eV, but what it does to this partly filled shell there needn't hold in HSE06.", "The remaining notes are on the crystal's structure and ground state.", "In its magnetic order, a distortion strains the crystal by up to 0.3%, which is averaged out in the structure that is given."]}, "run_times": {"this_property": ["HSE06 single point with band energies, with its SCF unconverged, 2 runs (22 atoms, 12 k-points, bands at 7 k-points, spin-polarised): 2.7 to 4.0 min each on 32 vCPUs (Intel Xeon).", "PBEsol+U single point, with its SCF unconverged, 2 runs (22 atoms, 4 k-points, spin-polarised): 8.3 to 13 min each on 4 vCPUs (Intel Xeon).", "PBEsol+U single point (22 atoms, 4 k-points, spin-polarised): 8.1 min on 16 vCPUs (Intel Xeon).", "PBEsol+U single point (22 atoms, 4 k-points, spin-polarised): 60 s on 4 vCPUs (Intel Xeon).", "PBEsol+U search for the lowest filling of the orbitals (22 atoms, 4 k-points, spin-polarised, light settings): 6.4 min on 4 vCPUs (Intel Xeon).", "HSE06 single point with band energies (22 atoms, 12 k-points, bands at 7 k-points, spin-polarised): 38 min on 32 vCPUs (Intel Xeon).", "Together these used 28 vCPU-hours."]}}